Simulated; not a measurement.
{"material": "amorphous SiO₂/largely crystalline HfO₂ with an oxide layer of 75% Ti and 25% W", "family": "dipole layers between amorphous silica and largely crystalline hafnia", "design": {"dopant": "W", "codopant": "Ti", "share": 75}, "added_cations_1e14_per_cm2": {"Ti": 5.44, "W": 1.81}, "method": "Learned potentials made this structure. NEP89 quenched the two films, and PET-MAD relaxed them, and then, with every mass set to 25 u, melted the middle of the stack at 5000 K, held it at 3200 K for 4.5 ps, cooled it to 1400 K in 9 ps and then to 100 K, and relaxed it. r²SCAN at 500 eV (PAW, Γ point, dipole correction) then relaxed it for up to 12 steps, towards 0.12 eV/Å. Atoms tagged 0 stayed where the potentials put them, and those tagged 2 moved as one body. The undoped stacks' and crystalline oxides' values were calculated beforehand in the DFT code, with the same PAW files. A threshold shift is the vacuum step of a blank, which is the same stack with a layer of HfO₂, less this stack's.", "check_against_measurements": "This method missed its check: for six elements, differences between mean shifts were 0.32 V off, where 0.25 was allowed and predicting no change gives 0.44. That supports a large change's direction, and not its size. The other quantities are unchecked. Measured with Ti alone, in other stacks: about +0.25 V for 1 nm of its oxide (Maeng et al., Applied Physics Letters 96, 082905, 2010). No measured shift was compared for W.", "limits": "There is no silicon channel, gate metal or fixed charge, and the layer was put at the interface by hand. The potentials have no explicit long-range electrostatics. PET-MAD's energies favour large dipoles more than r²SCAN's do, so it probably exaggerates differences between layers. The slab's free faces can set its gap. The melt's height is fixed by an assumed volume for each oxide, which the added thickness mostly repeats.", "note": "This is one small glass. Its step scatters from glass to glass by 0.6 to 1.2 V, depending on the layer, so only the mean of many is a prediction. A state's shares are as the DFT code divides it among the atoms, and another division would give other shares.", "zero_of_the_shifts": "The blank only adds HfO₂ to HfO₂, which should shift nothing, yet its vacuum step lies 0.26 ± 0.05 V from that of the stack with no layer, for an unknown cause. So the zero of these shifts is unsure by about that much, and those from the blank were mostly more negative than the measured ones. This layer's mean shift is negative from the blank and positive from the stack with no layer, so the calculation doesn't show which way it moves a threshold.", "threshold_shift_of_all_cells_V": {"mean": -0.244, "standard_error": 0.078, "cells": 125, "mean_from_the_stack_with_no_layer": 0.011}, "r2SCAN": {"vacuum_step_hafnia_less_silica_eV": -2.394, "slab_gap_eV": 3.316, "highest_filled_state_shares": {"O": 0.94, "Si": 0.0, "Hf": 0.04, "W": 0.01, "Ti": 0.01}, "lowest_empty_state_shares": {"O": 0.28, "Si": 0.0, "Hf": 0.07, "W": 0.14, "Ti": 0.51}, "threshold_shift_V": 0.894, "largest_force_left_eV_per_angstrom": 0.1, "dopants": {"Ti": {"effective_coordination_number": 4.59, "oxygen_bond_angstrom": 1.877, "share_of_its_oxygens_on_Si": 0.38, "share_of_its_oxygens_on_Hf": 0.5}, "W": {"effective_coordination_number": 5.01, "oxygen_bond_angstrom": 1.884, "share_of_its_oxygens_on_Si": 0.17, "share_of_its_oxygens_on_Hf": 0.75}}, "Si_O_Si_bridges": 42, "oxygens_on_one_Si": 12, "O_O_bonds": 0}, "structure_from_the_learned_potentials": {"cell_angstrom": [10.5, 10.5, 29.0], "elements": "O Si O O O O Si O O O Si O O O Si O O Si O Si O Si O O O Si O Si Si O Si Si O O O O Si O O O O O Si O O O O O Si Si Si Si O O O O O O O O Si O O Si Si Si O O Si O Si O O Hf O Hf Hf Hf Hf O Hf O Hf Hf O O Hf O Hf O Hf O Hf O O Hf O O O Hf O Hf O O O O O O O O O O Hf O O O O O O O O O O O Hf Hf Hf O Hf O O Hf O O O O Hf O Hf O Hf O O O O W Ti O Ti O O W O O O O Ti O O O Ti O Ti O O O O O O Ti", "tags": "01010000100110100100010101110100001000111101111011010101101111101001001111221122122112121211222211111221222112212122211112221221111212111222212111111111111111111111111111", "positions_angstrom": [[2.121, 7.28, 5.14], [6.496, 9.169, 9.779], [10.264, 1.556, 7.875], [3.806, 7.831, 19.757], [2.691, 8.242, 7.629], [8.355, 8.876, 6.694], [4.831, 10.38, 6.024], [0.05, 10.174, 5.914], [8.123, 0.751, 12.345], [6.27, 8.581, 8.262], [0.687, 0.964, 6.651], [2.585, 8.657, 10.974], [1.3, 2.44, 9.894], [10.127, 7.461, 5.511], [1.326, 5.984, 13.885], [0.096, 8.623, 7.927], [5.405, 4.219, 6.29], [4.819, 5.433, 10.048], [1.073, 3.748, 7.48], [0.381, 2.865, 8.634], [3.674, 9.359, 5.445], [9.006, 3.747, 10.566], [3.021, 3.514, 5.617], [7.449, 8.393, 10.845], [0.8, 4.905, 5.156], [5.377, 3.225, 11.937], [6.589, 4.178, 12.488], [2.936, 10.047, 13.781], [0.868, 6.426, 5.724], [4.744, 3.906, 10.595], [1.425, 3.586, 5.904], [3.498, 0.993, 8.246], [4.831, 1.484, 5.549], [4.603, 10.494, 7.616], [7.094, 0.185, 9.825], [6.742, 6.724, 6.532], [9.913, 8.779, 6.464], [4.023, 2.496, 7.848], [3.338, 0.543, 9.808], [1.854, 2.398, 12.531], [7.922, 2.575, 10.371], [8.394, 5.179, 10.919], [6.857, 8.356, 6.776], [3.424, 6.163, 10.373], [10.242, 5.888, 14.156], [9.733, 3.869, 9.145], [5.939, 6.182, 10.924], [1.055, 6.288, 7.342], [2.229, 7.084, 10.946], [7.12, 5.563, 11.833], [1.317, 7.613, 8.232], [7.808, 8.25, 12.433], [0.813, 2.128, 5.501], [9.4, 8.584, 12.531], [2.126, 0.716, 7.394], [3.765, 10.317, 12.413], [4.328, 3.156, 13.143], [6.137, 9.443, 5.78], [5.823, 1.725, 11.549], [1.14, 7.086, 9.752], [3.677, 9.84, 10.872], [10.074, 3.263, 11.687], [2.064, 4.545, 14.244], [5.452, 5.758, 6.903], [7.288, 1.255, 11.031], [3.242, 7.932, 6.112], [4.287, 6.706, 6.296], [5.033, 9.133, 10.431], [4.372, 2.923, 6.305], [5.309, 5.519, 8.51], [0.751, 2.17, 11.414], [7.542, 6.711, 12.868], [3.602, 8.875, 14.763], [9.268, 5.345, 15.804], [2.494, 3.628, 21.839], [4.245, 5.042, 22.325], [2.405, 2.721, 19.98], [8.996, 2.826, 19.883], [4.244, 10.289, 22.338], [5.999, 6.154, 22.045], [6.016, 7.814, 19.729], [9.493, 3.624, 21.843], [0.744, 5.039, 22.325], [2.438, 6.331, 19.663], [0.886, 5.053, 20.243], [2.494, 0.902, 22.042], [9.518, 9.127, 19.647], [4.243, 8.915, 23.81], [5.798, 5.573, 16.679], [7.74, 3.666, 23.798], [5.991, 0.661, 19.387], [0.521, 2.257, 19.827], [9.495, 2.373, 23.427], [2.494, 8.876, 21.855], [4.241, 3.67, 23.796], [0.746, 10.288, 22.338], [2.129, 3.545, 18.197], [6.086, 9.322, 18.599], [6.002, 6.084, 18.733], [9.573, 6.006, 19.303], [7.862, 10.323, 20.222], [7.746, 5.04, 22.328], [0.744, 6.474, 23.856], [9.611, 6.411, 17.42], [4.245, 1.231, 23.855], [5.992, 3.63, 21.841], [5.992, 8.877, 21.855], [7.885, 4.755, 20.232], [7.072, 2.316, 19.798], [0.745, 1.23, 23.857], [0.747, 3.668, 23.796], [3.976, 4.976, 20.236], [2.495, 7.621, 23.434], [0.55, 7.498, 19.609], [7.75, 6.474, 23.858], [9.494, 0.897, 22.047], [5.997, 0.902, 22.045], [2.676, 8.905, 17.423], [4.483, 4.146, 17.714], [6.395, 1.658, 14.437], [4.052, 5.885, 15.617], [9.496, 6.152, 22.041], [9.493, 8.873, 21.854], [4.244, 6.475, 23.854], [5.87, 4.066, 19.471], [7.743, 10.287, 22.34], [5.995, 2.378, 23.426], [0.822, 10.066, 20.189], [2.636, 9.646, 19.358], [8.499, 3.349, 15.61], [2.581, 6.342, 17.689], [2.495, 2.378, 23.424], [3.183, 2.898, 15.938], [2.493, 6.154, 22.04], [5.786, 3.804, 15.421], [2.758, 1.049, 18.554], [2.48, 4.756, 16.366], [7.745, 1.228, 23.86], [9.496, 7.62, 23.434], [0.745, 8.915, 23.81], [5.996, 7.623, 23.436], [6.925, 3.793, 17.648], [7.74, 8.914, 23.812], [9.472, 0.106, 14.556], [6.998, 9.183, 13.515], [3.378, 7.73, 16.198], [0.356, 2.807, 17.653], [7.729, 0.738, 16.144], [2.865, 2.697, 13.981], [7.421, 6.002, 15.729], [1.861, 6.856, 15.206], [6.927, 2.619, 16.083], [0.573, 1.444, 16.482], [4.51, 2.431, 19.601], [1.42, 9.531, 13.53], [8.179, 7.541, 19.741], [7.567, 0.32, 14.128], [9.227, 1.694, 18.097], [9.616, 4.085, 18.516], [4.31, 10.364, 20.278], [3.923, 2.342, 17.55], [5.576, 1.518, 17.403], [9.528, 0.465, 16.678], [2.964, 0.932, 14.554], [5.044, 7.674, 16.789], [0.233, 0.648, 11.547], [1.728, 6.544, 12.401], [0.5, 4.204, 16.384], [9.68, 9.523, 17.715], [10.296, 10.073, 12.964]]}, "structure_after_r2SCAN": {"cell_angstrom": [10.5, 10.5, 29.0], "elements": "O Si O O O O Si O O O Si O O O Si O O Si O Si O Si O O O Si O Si Si O Si Si O O O O Si O O O O O Si O O O O O Si Si Si Si O O O O O O O O Si O O Si Si Si O O Si O Si O O Hf O Hf Hf Hf Hf O Hf O Hf Hf O O Hf O Hf O Hf O Hf O O Hf O O O Hf O Hf O O O O O O O O O O Hf O O O O O O O O O O O Hf Hf Hf O Hf O O Hf O O O O Hf O Hf O Hf O O O O W Ti O Ti O O W O O O O Ti O O O Ti O Ti O O O O O O Ti", "tags": "01010000100110100100010101110100001000111101111011010101101111101001001111221122122112121211222211111221222112212122211112221221111212111222212111111111111111111111111111", "positions_angstrom": [[2.121, 7.28, 5.14], [6.49, 9.237, 9.749], [10.264, 1.556, 7.875], [3.956, 8.196, 19.623], [2.691, 8.242, 7.629], [8.355, 8.876, 6.694], [4.831, 10.38, 6.024], [0.05, 10.174, 5.914], [8.071, 0.895, 12.216], [6.27, 8.581, 8.262], [0.687, 0.964, 6.651], [2.563, 8.815, 10.914], [1.293, 2.505, 9.914], [10.127, 7.461, 5.511], [1.438, 6.205, 13.834], [0.096, 8.623, 7.927], [5.405, 4.219, 6.29], [4.814, 5.544, 10.031], [1.073, 3.748, 7.48], [0.381, 2.865, 8.634], [3.674, 9.359, 5.445], [8.955, 3.813, 10.492], [3.021, 3.514, 5.617], [7.478, 8.527, 10.832], [0.8, 4.905, 5.156], [5.347, 3.33, 11.894], [6.572, 4.276, 12.423], [2.986, 10.242, 13.744], [0.868, 6.426, 5.724], [4.665, 4.04, 10.604], [1.425, 3.586, 5.904], [3.498, 0.993, 8.246], [4.831, 1.484, 5.549], [4.603, 10.494, 7.616], [7.033, 0.277, 9.728], [6.742, 6.724, 6.532], [9.913, 8.779, 6.464], [4.023, 2.496, 7.848], [3.355, 0.647, 9.813], [1.725, 2.491, 12.578], [7.813, 2.705, 10.247], [8.4, 5.264, 10.876], [6.857, 8.356, 6.776], [3.464, 6.354, 10.295], [10.349, 6.133, 14.067], [9.731, 3.894, 9.102], [5.958, 6.291, 10.877], [1.055, 6.288, 7.342], [2.265, 7.235, 10.895], [7.128, 5.664, 11.786], [1.317, 7.613, 8.232], [7.84, 8.362, 12.414], [0.813, 2.128, 5.501], [9.44, 8.659, 12.52], [2.126, 0.716, 7.394], [3.779, 10.496, 12.368], [4.294, 3.222, 13.093], [6.137, 9.443, 5.78], [5.762, 1.832, 11.467], [1.135, 7.141, 9.761], [3.699, 9.949, 10.854], [9.96, 3.269, 11.643], [2.178, 4.769, 14.161], [5.452, 5.758, 6.903], [7.212, 1.372, 10.909], [3.242, 7.932, 6.112], [4.287, 6.706, 6.296], [5.044, 9.208, 10.44], [4.372, 2.923, 6.305], [5.309, 5.519, 8.51], [0.686, 2.233, 11.403], [7.541, 6.819, 12.823], [3.754, 9.094, 14.654], [9.426, 5.642, 15.733], [2.621, 4.046, 21.656], [4.371, 5.46, 22.142], [2.523, 3.062, 19.838], [9.104, 3.224, 19.701], [4.37, 10.708, 22.155], [6.125, 6.572, 21.861], [6.151, 8.157, 19.551], [9.62, 4.043, 21.66], [0.87, 5.458, 22.142], [2.578, 6.713, 19.508], [1.017, 5.443, 20.07], [2.62, 1.32, 21.859], [9.65, 9.529, 19.466], [4.37, 9.334, 23.627], [5.954, 5.892, 16.509], [7.867, 4.085, 23.614], [6.123, 1.024, 19.228], [0.627, 2.647, 19.668], [9.622, 2.792, 23.244], [2.62, 9.294, 21.672], [4.367, 4.088, 23.612], [0.872, 10.706, 22.155], [2.281, 3.872, 18.071], [6.233, 9.681, 18.454], [6.148, 6.42, 18.564], [9.727, 6.404, 19.128], [8.015, 10.727, 20.045], [7.873, 5.458, 22.145], [0.87, 6.892, 23.672], [9.81, 6.826, 17.271], [4.371, 1.649, 23.672], [6.118, 4.048, 21.658], [6.118, 9.296, 21.672], [8.012, 5.144, 20.056], [7.189, 2.689, 19.644], [0.871, 1.648, 23.674], [0.874, 4.087, 23.612], [4.116, 5.368, 20.071], [2.621, 8.039, 23.251], [0.723, 7.901, 19.443], [7.876, 6.892, 23.675], [9.62, 1.315, 21.864], [6.123, 1.32, 21.861], [2.801, 9.216, 17.303], [4.612, 4.473, 17.541], [6.476, 1.893, 14.343], [4.205, 6.194, 15.458], [9.622, 6.57, 21.857], [9.619, 9.292, 21.67], [4.371, 6.893, 23.671], [5.982, 4.429, 19.295], [7.869, 10.706, 22.157], [6.121, 2.796, 23.242], [0.935, 10.474, 20.026], [2.748, 9.987, 19.211], [8.631, 3.656, 15.432], [2.756, 6.649, 17.557], [2.622, 2.797, 23.241], [3.302, 3.152, 15.836], [2.62, 6.572, 21.856], [5.935, 4.127, 15.226], [2.853, 1.381, 18.407], [2.673, 5.047, 16.244], [7.871, 1.647, 23.677], [9.622, 8.038, 23.251], [0.871, 9.334, 23.627], [6.123, 8.041, 23.253], [7.056, 4.105, 17.486], [7.866, 9.332, 23.628], [9.532, 0.325, 14.431], [7.072, 9.334, 13.503], [3.508, 7.999, 16.107], [0.484, 3.142, 17.515], [7.849, 1.075, 16.042], [2.826, 2.852, 13.948], [7.596, 6.335, 15.644], [1.976, 7.089, 15.143], [7.058, 2.941, 15.918], [0.677, 1.821, 16.288], [4.617, 2.788, 19.459], [1.496, 9.641, 13.534], [8.327, 7.928, 19.57], [7.624, 0.526, 13.997], [9.359, 2.066, 17.937], [9.73, 4.473, 18.33], [4.425, 10.742, 20.104], [4.043, 2.627, 17.425], [5.696, 1.832, 17.28], [9.65, 0.808, 16.489], [2.975, 1.099, 14.564], [5.179, 7.973, 16.692], [0.221, 0.689, 11.493], [1.84, 6.734, 12.368], [0.669, 4.543, 16.283], [9.838, 9.883, 17.534], [10.379, 10.127, 12.922]]}, "run_times": ["melt and quench of 2 cells with the learned potential PET-MAD, 64 runs (170 atoms): 3,708 to 6,446 s each on 4 vCPUs (AMD EPYC).", "r²SCAN relaxation, 128 runs (170 atoms): 111 to 1,023 s each on 16 vCPUs (AMD EPYC, Intel Xeon).", "HSE06 single point, 4 runs (170 atoms): 633 to 946 s each on 16 vCPUs (AMD EPYC, Intel Xeon)."]}